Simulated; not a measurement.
{"formula": "TaRu3Ga2", "space_group": "P4/mmm", "property": "plasma frequency and Fermi velocity", "method": {"name": "r²SCAN", "program": "The DFT code and BoltzTraP2 26.3.1", "known_error": "In our tests on 28 metals, its plasma frequencies missed the measured ones by 13% in the median and were mostly too high, most of all in the magnets Fe and FeSn, at 1.7 and 2.6 times the measured."}, "notes": ["BoltzTraP2 interpolated the bands from 528 irreducible k-points. The sums over the Fermi surface are at 300 K, without spin–orbit coupling. The plasma frequency is Drude's, unscreened. All electrons are taken to have one mean free path λ, which isn't calculated. Correlations that make electrons heavier are left out."], "values": {"plasma_frequency_eV": 4.61, "rms_fermi_velocity_1e5_m_per_s": 6.41, "resistivity_times_mean_free_path_1e-16_ohm_m2": 15.4, "lowest_plasma_frequency_eV": 4.06, "highest_plasma_frequency_eV": 4.86, "resistivity_times_mean_free_path_along_best_axis_1e-16_ohm_m2": 14.7, "resistivity_times_mean_free_path_along_worst_axis_1e-16_ohm_m2": 16.8}, "structure": {"cell": {"a": 3.092, "c": 8.967}, "sites": [["Ta", "1a", 0, 0, 0], ["Ru", "1d", 0.5, 0.5, 0.5], ["Ru", "2h", 0.5, 0.5, 0.1704], ["Ga", "2g", 0, 0, 0.3421]], "relaxed_in": "r²SCAN", "starting_structure": "a calculated one from the Alexandria database"}, "ground_state": {"method": "r²SCAN", "program": "dft", "energy_above_hull_meV_per_atom": 66, "magnetic_order": "none"}, "notes_on_the_results": {"notes": ["The plasma frequency is 4.86 eV in the ab plane and 4.06 along c, with a root mean square of 4.61. On their own k-mesh, these sums have 0.28 states per eV and atom at the Fermi level.", "The resistivity times λ is 14.7 × 10⁻¹⁶ Ω m² in the ab plane and 16.8 along c, with a harmonic mean of 15.4."]}, "run_times": {"this_property": ["r²SCAN single point with band energies, 4 runs (6 atoms, 486 k-points): from 8 s (bands at 98 k-points) to 21 s (bands at 320 k-points) on 4 vCPUs (AMD EPYC), summing to 60 s.", "r²SCAN single point with band energies (6 atoms, 486 k-points, bands at 528 k-points): 11 s on 16 vCPUs (AMD EPYC).", "BoltzTraP2, band interpolation and Boltzmann transport, 3 runs (6 atoms, 6 bands): from 7 s (98 irreducible k-points) to 11 s (528 irreducible k-points) on 4 vCPUs (AMD EPYC), summing to 26 s.", "Together these used 8.7 vCPU-minutes."]}}